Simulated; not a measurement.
{"formula": "K5NaO2Br2", "space_group": "Amm2", "property": "electric field gradients and quadrupole couplings", "method": {"name": "r²SCAN+rVV10", "program": "dft", "known_error": "In our tests on 74 crystals, 83 quadrupole couplings of various elements lay typically 10% from the measured ones, and within 25% four times in five, though small ones can be far off."}, "notes": ["The gradients are for atoms at rest. Vzz is the tensor's principal value of largest size. A coupling is the size of eQVzz/h, for the isotope's tabulated quadrupole moment Q (Stone, IAEA, INDC(NDS)-0833, 2021). A site's number counts its element's sites in the structure's order.", "The remaining notes are on the crystal's structure and ground state.", "The gap in r²SCAN+rVV10 is typically 20 to 30% too narrow, by our tests."], "caution": "Some of these results are doubtful; see the notes after them.", "structure": {"cell": {"a": 5.208, "b": 9.54, "c": 10.368}, "sites": [["K", "2a", 0, 0, 0], ["K", "4d", 0, 0.2315, 0.2644], ["K", "4e", 0.5, 0.2331, 0.5102], ["Na", "2a", 0, 0, 0.5403], ["O", "4d", 0, 0.2286, 0.5153], ["Br", "2b", 0.5, 0, 0.2378], ["Br", "2b", 0.5, 0, 0.7739]], "relaxed_in": "r²SCAN+rVV10", "starting_structure": "a calculated one, made by putting other elements into a structure from the Materials Project or the Crystallography Open Database and relaxing it with the learned potential PET-OMat"}, "values": {"sites": {"K1": {"Vzz_1e21_V_per_m2": -8.58, "asymmetry": 0.11, "isotope": "39K", "quadrupole_coupling_size_MHz": 12.5, "highest_NQR_line_MHz": 6.27}, "K2": {"Vzz_1e21_V_per_m2": -8.51, "asymmetry": 0.09, "isotope": "39K", "quadrupole_coupling_size_MHz": 12.4, "highest_NQR_line_MHz": 6.21}, "K3": {"Vzz_1e21_V_per_m2": -8.52, "asymmetry": 0.05, "isotope": "39K", "quadrupole_coupling_size_MHz": 12.4, "highest_NQR_line_MHz": 6.21}, "Na": {"Vzz_1e21_V_per_m2": -5.79, "asymmetry": 0.05, "isotope": "23Na", "quadrupole_coupling_size_MHz": 14.6, "highest_NQR_line_MHz": 7.28}, "O": {"Vzz_1e21_V_per_m2": 1.35, "asymmetry": 0.07, "isotope": "17O", "quadrupole_coupling_size_MHz": 0.837, "highest_NQR_line_MHz": 0.251}, "Br1": {"Vzz_1e21_V_per_m2": -0.89, "asymmetry": 0.06, "Vzz_axis": "along b", "isotope": "79Br", "quadrupole_coupling_size_MHz": 6.64, "highest_NQR_line_MHz": 3.32}, "Br2": {"Vzz_1e21_V_per_m2": 1.37, "asymmetry": 0.86, "Vzz_axis": "along a", "isotope": "79Br", "quadrupole_coupling_size_MHz": 10.3, "highest_NQR_line_MHz": 5.72}}}, "ground_state": {"method": "r²SCAN+rVV10", "program": "dft", "energy_above_hull_meV_per_atom": 13, "magnetic_order": "none"}, "notes_on_the_results": {"notes": ["By Löwdin's projections, Br1's p orbital along the axis of Vzz holds 1.92 electrons, and the two across it 1.91 each on average; Br2's p orbital along the axis of Vzz holds 1.91 electrons, and the two across it 1.91 each on average. These counts move charge from anions to cations, so they compare only between sites with like neighbours, and to about 0.03 electron. In our tests an imbalance of under 0.2 electron followed the gradient poorly.", "Where the asymmetry is near 1, Vzz's sign and axis say little."]}, "run_times": {"this_property": ["r²SCAN+rVV10 single point with electric field gradients (10 atoms, 144 k-points): 26 s on 4 vCPUs (Intel Xeon).", "r²SCAN+rVV10 single point (10 atoms, 144 k-points): 19 s on 4 vCPUs (Intel Xeon).", "Together these used 3.0 vCPU-minutes."]}}